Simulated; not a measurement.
{"formula": "Ba2Sn3O8", "space_group": "C2/m", "property": "core-level shift in X-ray photoemission", "of": {"line": "Ba 3d", "reference": "barium, in space group 229"}, "method": {"name": "r²SCAN without spin–orbit coupling, with a core electron taken out of one atom in a supercell of 52 atoms, and the valence electrons relaxed (ΔSCF). Our own script subtracts the reference crystal's result", "program": "VASP 6.6.1, with our DFT code and pydefect 0.10.1 for a charged supercell's images", "known_error": "In our tests on 16 lines of oxides with a gap, 11 shifts were 0.4 to 1.5 eV above the measured ones, by 1.1 on average, and the others, which were Ti's and those of the narrow-gap Bi₂O₂Se, were up to 0.8 below them."}, "notes": ["The hole leaves the supercell charged. The screening part includes a correction of +0.58 eV for its periodic images, with the electrons' permittivity of 3.3 to 3.7 that our DFT code gives in r²SCAN.", "Counted from the valence band's top, as the known error's measurements of such crystals are too, a shift tells as much of that top as of the atom's charge. Counted from the Fermi level, as most spectra are, the line would lie higher by up to that top's real distance from the conduction band. The top is r²SCAN's, whose error differs between kinds of state, so a small shift between two crystals with unlike tops may be the functional's.", "A positive shift is a higher binding energy than the reference's. The initial-state part is from the level's depth in the ground state, and the screening part is positive where the hole is screened less well than in the reference. Satellites, vibrations and surfaces are left out.", "The level's depth is from the crystal's own cell, and the screening part from two runs of the supercell with the same settings, with the hole and without. There the hole's atom is a species of its own, and the others may have softer PAW files.", "The reference was calculated at its measured structure.", "The remaining notes are on the crystal's structure and ground state.", "The gap in r²SCAN is typically 20 to 30% too narrow, by our tests."], "structure": {"cell": {"a": 12.628, "b": 6.49, "c": 5.475, "beta": 110.01}, "sites": [["Ba", "4i", 0.2822, 0, 0.832], ["Sn", "2a", 0, 0, 0], ["Sn", "4h", 0, 0.2594, 0.5], ["O", "4i", 0.0914, 0, 0.4031], ["O", "4i", 0.3966, 0, 0.5215], ["O", "8j", 0.0929, 0.2169, 0.8853]], "relaxed_in": "r²SCAN", "starting_structure": "a calculated one, made by putting other elements into a structure from the Materials Project or the Crystallography Open Database and relaxing it with the learned potential PET-OMat"}, "values": {"binding_energy_from_the_valence_band_top_eV": 777.79, "binding_energy_shift_eV": -2.71, "initial_state_part_eV": -4.77, "screening_part_eV": 2.06, "counted_from": "the valence band's top", "reference_counted_from": "the Fermi level"}, "ground_state": {"method": "r²SCAN", "program": "our DFT code", "energy_above_hull_meV_per_atom": 46, "magnetic_order": "none"}, "run_times": {"this_property": ["Our DFT code, r²SCAN DFPT permittivity and Born charges with their ground state (13 atoms, 100 k-points, 100-point k-mesh for the density and further k-points of its own for the field's response): 15 s on 16 vCPUs (AMD EPYC).", "pydefect, image-charge correction: 1 s on 4 vCPUs (Intel Xeon).", "Its runs, timed or not, include those on its reference."]}}